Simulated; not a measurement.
{"formula": "Cs2Mg3NpF12", "space_group": "R-3m", "property": "orbital make-up of the electronic states", "method": {"name": "r²SCAN+U (U = 1 eV on Np), with Löwdin's projections of the states", "program": "dft", "known_error": "We haven't tested it with a U on an f shell, and without a U another choice of orbitals often changes a share by 10 to 60% of itself, and typically moves a centre by 0.1 eV, or by 0.3 for an early metal's d and 0.7 for a metal's p."}, "notes": ["The DFT code projects the states on free atoms' orbitals, made orthogonal by Löwdin's method, and our own script averages over energy, so counts and shares are approximate.", "A shell's centre is the mean energy of the middle 80% of its filled states, over all its element's atoms, and its marks are the means around their 10% and 90% points. Its count includes its share of the bonds, so a formally empty shell has one too.", "What a shell has below the lowest energy that is counted, as in the 2s bands of N, O and F, is left out, so its count can be short.", "Energies are from the valence-band top, and states are counted down to −12 eV, or −17 for Cs 5p. A shell may have gaps between its marks, so its centre is a mean and needn't be a level. Weight in a distant band can pull a mark far out, and the centre too.", "The U lowers the filled states of the shell that it acts on and raises the empty ones, so these figures depend on its size.", "In reality the 5f states of Np are much changed by spin–orbit coupling and by correlation, which are left out, so their figures are only a rough guide.", "The shares of the highest filled and the lowest empty state are means over any states that are degenerate with them. Those within 0.3 eV can differ, since a flatter band nearby can outweigh that state.", "The rest of the states lies in shells that aren't named, such as most elements' outer s, or in no orbital, as between the atoms. Most metals' empty p shells aren't projected on, so their neighbours' counts and shares take in part of that weight.", "The empty d shell of Cs isn't projected on, so the other atoms' shares take in part of that weight.", "The d shell of Np is wide enough to take in part of the neighbours' states, so its weight in the filled states can be too high.", "These states are calculated without spin–orbit coupling, which would split Cs 5p.", "The remaining notes are on the crystal's structure and ground state.", "The ground state's moments on neptunium are the spins alone, without the orbital moments that spin–orbit coupling brings. The real moments on neptunium, and their order, may be quite different, or they may vanish.", "With spin–orbit coupling a gap in r²SCAN+U is usually too narrow, so it needn't be nearer the real one than the gap without.", "r²SCAN+U can choose the wrong magnetic order, or give one to a crystal that really has none."], "caution": "The crystal's structure or ground state is in some doubt; see the notes after the results.", "values": {"filled_shells": {"Cs 5p": {"electrons_per_atom": 6.0, "centre_eV": -6.06, "lower_mark_eV": -6.4, "upper_mark_eV": -5.3}, "Np 6d": {"electrons_per_atom": 1.1, "centre_eV": -4.38, "lower_mark_eV": -5.3, "upper_mark_eV": -3.8}, "Np 5f": {"electrons_per_atom": 3.6, "centre_eV": -0.81, "lower_mark_eV": -3.8, "upper_mark_eV": 0.0}, "F 2p": {"electrons_per_atom": 5.7, "centre_eV": -2.84, "lower_mark_eV": -4.4, "upper_mark_eV": -1.5}}, "shares_within_0.3_eV_of_the_valence_band_top_percent": {"Np 5f": 88, "F 2p": 11, "the rest": 1}, "shares_within_0.3_eV_of_the_conduction_band_bottom_percent": {"Np 5f": 92, "F 2p": 7, "the rest": 1}, "shares_of_the_highest_filled_state_percent": {"Np 5f": 85, "F 2p": 14, "the rest": 1}, "shares_of_the_lowest_empty_state_percent": {"Np 5f": 89, "F 2p": 9, "the rest": 2}, "other_spins_edge_below_the_valence_band_top_eV": 1.06, "other_spins_edge_above_the_conduction_band_bottom_eV": 0.34, "top_and_bottom_have_opposite_spins": false}, "structure": {"cell": {"a": 7.426, "c": 18.59}, "sites": [["Cs", "6c", 0, 0, 0.3985], ["Mg", "9d", 0.5, 0, 0.5], ["Np", "3a", 0, 0, 0], ["F", "18h", 0.126, 0.874, 0.1691], ["F", "18h", 0.1491, 0.8509, 0.9437]], "relaxed_in": "r²SCAN+U (U = 1 eV on Np)", "starting_structure": "a calculated one from the Alexandria database"}, "ground_state": {"method": "r²SCAN+U", "program": "dft", "energy_above_hull_meV_per_atom": 29, "magnetic_order": "ferromagnetic", "kind_of_order_is_decided_in_this_method": false}, "notes_on_the_results": {"notes": ["The highest energy at which Cs 5p holds most of the states is −5.66 eV, and the next band begins 0.70 eV above that.", "The remaining notes are on the crystal's structure and ground state.", "The magnetic order is undecided, since the lowest states are too close to rank with confidence. The spins lie 7.4 Å or more apart and hardly couple, so they would be paramagnetic at all but the lowest temperatures.", "The electrons with a U may settle in several states, and this is the lowest that a search found in this cell."]}, "run_times": {"this_property": ["r²SCAN+U single point with density of states (18 atoms, 4×4×4 k-mesh, 9×9×9 k-mesh for the density of states, spin-polarised): 49 s on 16 vCPUs (Intel Xeon)."]}}